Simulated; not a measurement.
{"formula": "BiTeCl", "space_group": "P6_3mc", "property": "relaxed structure and ground state", "method": {"name": "revPBE", "program": "dft", "in_general": "The crystal is relaxed with density functional theory in a plane-wave PAW code, using revPBE, a GGA functional, with spin. DFT starts from a learned potential's guess (PET-MAD or PET-OMat) where that lies near the starting structure, and from the starting structure too where the guess goes far. A few collinear magnetic orders are tried wherever a moment survives, and the relaxation keeps the starting symmetry unless such an order lowers it. All this is at 0 K, for perfectly ordered crystals, without zero-point energy, spin–orbit coupling, a Hubbard U or long-range dispersion forces.", "caveats": ["Spin–orbit coupling, which is left out, may narrow this gap. In our tests on 266 insulators with bismuth, pooled over methods from PBE and r²SCAN to hybrids and G₀W₀, it took 0.45 eV off the gap in the median, and up to 1.7."]}, "caution": "Some of these results are doubtful; see the notes after them.", "values": {"volume_Å3_per_atom": 45.61, "density_g_per_cm3": 4.52, "formation_energy_eV_per_atom": -0.619, "band_gap_eV": 1.71, "least_direct_gap_eV": 1.82, "magnetic_order": "none"}, "structure": {"cell": {"a": 4.352, "c": 16.684}, "sites": [["Bi", "2b", "1/3", "2/3", 0], ["Te", "2b", "1/3", "2/3", 0.3947], ["Cl", "2a", 0, 0, 0.0986]], "relaxed_in": "revPBE", "starting_structure": "a calculated one from the Materials Project", "before_relaxation": {"space_group": "P6_3mc", "cell": {"a": 4.284, "c": 13.09}, "sites": [["Bi", "2b", "1/3", "2/3", 0], ["Te", "2b", "1/3", "2/3", 0.3668], ["Cl", "2a", 0, 0, 0.126]]}}, "notes_on_the_results": {"notes": ["Relaxed BiTeCl: space group P6_3mc, 6 atoms in the primitive cell, 45.61 Å³ per atom, 4.52 g/cm³", "Neighbours: Bi has 3 Cl at 3.00 Å and 3 Te at 3.07 Å. Te has 3 Bi at 3.07 Å. Cl has 3 Bi at 3.00 Å.", "The strongest bonds, judged by their lengths, form layers, and the shortest contact between those is Te–Cl at 5.54 Å.", "DFT ends in this structure from a learned potential's guess, which lay near the starting structure.", "Formation energy: −0.619 eV per atom, from rhombohedral Bi (space group R-3m), trigonal Te (space group P3_121) and Cl₂ molecules.", "Magnetism: no moments survive from a start with parallel spins.", "Band gap (revPBE): 1.71 eV, indirect, from a point near k = (0.08, 0.08, 0) to Γ. At their nearest, the two edges' k-points lie 0.22 Å⁻¹ apart. The least direct gap is 1.82 eV, at Γ. Spin–orbit coupling, which is left out, may narrow this gap. In our tests on 266 insulators with bismuth, pooled over methods from PBE and r²SCAN to hybrids and G₀W₀, it took 0.45 eV off the gap in the median, and up to 1.7. Here k is in the reciprocal axes of the conventional cell."], "on_the_method": {"caveats": ["Its layers, chains or molecules are all but unbound in this functional, so its volume probably depends on where the relaxation stopped."]}}, "run_times": {"this_calculation": ["revPBE single point (6 atoms, 54 k-points, spin-polarised): 11 s on 4 vCPUs (AMD EPYC).", "revPBE relaxation, 3 runs (6 atoms): from 8 s (243 k-points, 2 steps) to 39 s (54 k-points, 13 steps) on 4 vCPUs (AMD EPYC), summing to 65 s.", "revPBE single point with band energies, 2 runs (6 atoms, 54 k-points): 5 s (bands at 11 k-points) and 21 s (bands at 47 k-points) on 4 vCPUs (AMD EPYC).", "Together these used 6.8 vCPU-minutes."]}}